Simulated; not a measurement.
{"series": "A free film of polar orthorhombic (Pca2₁) HfO2 with (100) faces, at its crystal's own lattice, with 2 × (H2O taken up) on each face of the cell", "what_changes": "the thickness", "about": "These values are gathered from the members' own records, and the series may have further members that aren't given here. A pair of members is compared in the methods that have both. The methods disagree on it if two put it in opposite orders, each by more than any stated margin, and it's otherwise too close to tell if one is within that margin. Signs are counted likewise. A percentage is null where the mean size is within the margin. Agreement between methods doesn't show that they're right.", "quantities": [{"quantity": "the mean surface energy of its two faces, against free H2O at 0 K, in J/m²", "methods_and_checks": ["Single points, in VASP unless another code is named, on r²SCAN+rVV10 structures that the learned potential PET-MAD searched, at 0 K with static nuclei. One-shot HSE06 is HSE06's energy and levels on r²SCAN+rVV10's orbitals, without self-consistency. r²SCAN+rVV10's adsorption energies of water, with no vibrations, against 10 heats measured on oxides' powders: 39% off on average (our mark is 25%), and 10 are too large in size; the changes between them are 59% off (mark 50%), and 26 of 33 go the right way. This missed our marks. r²SCAN+rVV10's adsorption energies of water and ammonia, with no vibrations, against 6 from thermal desorption off single faces of TiO2 and MgO: 24% off on average (our mark is 25%), and 5 are too large in size; the changes between them are 40% off (mark 50%), and 6 of 6 go the right way. This met our marks. r²SCAN+rVV10's surface energies with water, against 7 measured on powders: 62% off on average (our mark is 25%), and 0 are too large in size; the changes between them are 92% off (mark 50%), and 13 of 17 go the right way. This missed our marks. A search with twice the effort, from another seed, found a lower form, by over 0.02 J/m², in 3 of 34 films with an ending or moved ions that keep their phase. The largest gain was 0.09 J/m², or 8% of their mean surface energy. The records give the forms so found, but a film with no such start may have missed as much."], "members": [{"member": "2 layers", "note": "Its polar shift is only rough, and can be off by up to 40% of the crystal's. It's taken from its middle cations' bonded anions alone, as the film is too thin or too rearranged for their whole cages.", "r²SCAN+rVV10": -0.065, "r²SCAN": -0.103, "PBEsol": -0.182, "LDA": -0.488, "one-shot HSE06": 0.025, "HSE06": 0.019}, {"member": "4 layers", "r²SCAN+rVV10": -0.053, "r²SCAN": -0.102, "PBEsol": -0.176, "LDA": -0.481, "one-shot HSE06": 0.024, "HSE06": 0.019}, {"member": "6 layers", "note": "The bare film that its change counts from is only metastable, 0.06 J/m² over one that has left the phase, in r²SCAN+rVV10.", "r²SCAN+rVV10": -0.05, "r²SCAN": -0.1, "PBEsol": -0.175, "LDA": -0.482, "one-shot HSE06": 0.026, "HSE06": 0.02}, {"member": "8 layers", "r²SCAN+rVV10": -0.05, "r²SCAN": -0.101, "PBEsol": -0.175, "LDA": -0.479, "one-shot HSE06": 0.024, "HSE06": 0.019}], "agreement": {"margin": 0.02, "all methods": {"on_each_member's_sign": {"agree": 0, "disagree": 4}, "on_each_pair's_order": {"agree": 0, "disagree": 0, "too_close_to_tell": 6}}, "r²SCAN against r²SCAN+rVV10": {"on_each_member's_sign": {"agree": 4, "disagree": 0}, "on_each_pair's_order": {"agree": 0, "disagree": 0, "too_close_to_tell": 6}, "mean_difference": -0.047, "mean_absolute_difference_as_percent_of_the_mean_size": 86.2, "mean_absolute_difference_in_changes_between_members_as_percent_of_their_mean_size": null}, "PBEsol against r²SCAN+rVV10": {"on_each_member's_sign": {"agree": 4, "disagree": 0}, "on_each_pair's_order": {"agree": 0, "disagree": 0, "too_close_to_tell": 6}, "mean_difference": -0.122, "mean_absolute_difference_as_percent_of_the_mean_size": 224.8, "mean_absolute_difference_in_changes_between_members_as_percent_of_their_mean_size": null}, "LDA against r²SCAN+rVV10": {"on_each_member's_sign": {"agree": 4, "disagree": 0}, "on_each_pair's_order": {"agree": 0, "disagree": 0, "too_close_to_tell": 6}, "mean_difference": -0.428, "mean_absolute_difference_as_percent_of_the_mean_size": 785.3, "mean_absolute_difference_in_changes_between_members_as_percent_of_their_mean_size": null}, "one-shot HSE06 against r²SCAN+rVV10": {"on_each_member's_sign": {"agree": 0, "disagree": 4}, "on_each_pair's_order": {"agree": 0, "disagree": 0, "too_close_to_tell": 6}, "mean_difference": 0.0793, "mean_absolute_difference_as_percent_of_the_mean_size": 145.4, "mean_absolute_difference_in_changes_between_members_as_percent_of_their_mean_size": null}, "HSE06 against r²SCAN+rVV10": {"on_each_member's_sign": {"agree": 0, "disagree": 0, "too_close_to_tell": 4}, "on_each_pair's_order": {"agree": 0, "disagree": 0, "too_close_to_tell": 6}, "mean_difference": 0.0738, "mean_absolute_difference_as_percent_of_the_mean_size": 135.3, "mean_absolute_difference_in_changes_between_members_as_percent_of_their_mean_size": null}}}, {"quantity": "the film's energy over the compound's usual crystal, against free H2O at 0 K, in meV per cation", "methods_and_checks": ["Single points, in VASP unless another code is named, on r²SCAN+rVV10 structures that the learned potential PET-MAD searched, at 0 K with static nuclei. One-shot HSE06 is HSE06's energy and levels on r²SCAN+rVV10's orbitals, without self-consistency. r²SCAN+rVV10's adsorption energies of water, with no vibrations, against 10 heats measured on oxides' powders: 39% off on average (our mark is 25%), and 10 are too large in size; the changes between them are 59% off (mark 50%), and 26 of 33 go the right way. This missed our marks. r²SCAN+rVV10's adsorption energies of water and ammonia, with no vibrations, against 6 from thermal desorption off single faces of TiO2 and MgO: 24% off on average (our mark is 25%), and 5 are too large in size; the changes between them are 40% off (mark 50%), and 6 of 6 go the right way. This met our marks. r²SCAN+rVV10's surface energies with water, against 7 measured on powders: 62% off on average (our mark is 25%), and 0 are too large in size; the changes between them are 92% off (mark 50%), and 13 of 17 go the right way. This missed our marks. A search with twice the effort, from another seed, found a lower form, by over 0.02 J/m², in 3 of 34 films with an ending or moved ions that keep their phase. The largest gain was 0.09 J/m², or 8% of their mean surface energy. The records give the forms so found, but a film with no such start may have missed as much."], "members": [{"member": "2 layers", "note": "Its polar shift is only rough, and can be off by up to 40% of the crystal's. It's taken from its middle cations' bonded anions alone, as the film is too thin or too rearranged for their whole cages.", "r²SCAN+rVV10": -6.2, "r²SCAN": -19.5, "PBEsol": -83.4, "LDA": -336.0, "one-shot HSE06": 91.4, "HSE06": 87.5}, {"member": "4 layers", "r²SCAN+rVV10": 23.7, "r²SCAN": 21.6, "PBEsol": -9.4, "LDA": -141.1, "one-shot HSE06": 81.4, "HSE06": 79.8}, {"member": "6 layers", "note": "The bare film that its change counts from is only metastable, 0.06 J/m² over one that has left the phase, in r²SCAN+rVV10.", "r²SCAN+rVV10": 31.6, "r²SCAN": 35.4, "PBEsol": 14.0, "LDA": -78.1, "one-shot HSE06": 78.6, "HSE06": 77.6}, {"member": "8 layers", "r²SCAN+rVV10": 34.9, "r²SCAN": 41.7, "PBEsol": 25.5, "LDA": -45.9, "one-shot HSE06": 76.7, "HSE06": 76.1}], "agreement": {"margin": 3.0, "all methods": {"on_each_member's_sign": {"agree": 0, "disagree": 4}, "on_each_pair's_order": {"agree": 0, "disagree": 4, "too_close_to_tell": 2}}, "r²SCAN against r²SCAN+rVV10": {"on_each_member's_sign": {"agree": 4, "disagree": 0}, "on_each_pair's_order": {"agree": 6, "disagree": 0}, "mean_difference": -1.2, "mean_absolute_difference_as_percent_of_the_mean_size": 27.0, "mean_absolute_difference_in_changes_between_members_as_percent_of_their_mean_size": 50.5}, "PBEsol against r²SCAN+rVV10": {"on_each_member's_sign": {"agree": 3, "disagree": 1}, "on_each_pair's_order": {"agree": 6, "disagree": 0}, "mean_difference": -34.3, "mean_absolute_difference_as_percent_of_the_mean_size": 142.4, "mean_absolute_difference_in_changes_between_members_as_percent_of_their_mean_size": 166.8}, "LDA against r²SCAN+rVV10": {"on_each_member's_sign": {"agree": 1, "disagree": 3}, "on_each_pair's_order": {"agree": 6, "disagree": 0}, "mean_difference": -171.0, "mean_absolute_difference_as_percent_of_the_mean_size": 710.7, "mean_absolute_difference_in_changes_between_members_as_percent_of_their_mean_size": 611.4}, "one-shot HSE06 against r²SCAN+rVV10": {"on_each_member's_sign": {"agree": 3, "disagree": 1}, "on_each_pair's_order": {"agree": 0, "disagree": 4, "too_close_to_tell": 2}, "mean_difference": 61.0, "mean_absolute_difference_as_percent_of_the_mean_size": 253.2, "mean_absolute_difference_in_changes_between_members_as_percent_of_their_mean_size": 135.7}, "HSE06 against r²SCAN+rVV10": {"on_each_member's_sign": {"agree": 3, "disagree": 1}, "on_each_pair's_order": {"agree": 0, "disagree": 4, "too_close_to_tell": 2}, "mean_difference": 59.2, "mean_absolute_difference_as_percent_of_the_mean_size": 245.9, "mean_absolute_difference_in_changes_between_members_as_percent_of_their_mean_size": 127.7}}}, {"quantity": "the film's gap, in eV", "methods_and_checks": ["Single points, in VASP unless another code is named, on r²SCAN+rVV10 structures that the learned potential PET-MAD searched, at 0 K with static nuclei. One-shot HSE06 is HSE06's energy and levels on r²SCAN+rVV10's orbitals, without self-consistency. The crystals' ionisation energies in HSE06, one-shot or self-consistent, against 9 from photoemission on oxides and GaN: 7% off on average (our mark is 10%), and 3 are too large in size; the changes between them are 71% off (mark 50%), and 24 of 27 go the right way. This missed our marks. A search with twice the effort, from another seed, found a lower form, by over 0.02 J/m², in 3 of 34 films with an ending or moved ions that keep their phase. The largest gain was 0.09 J/m², or 8% of their mean surface energy. The records give the forms so found, but a film with no such start may have missed as much. With hydrogen on the faces, the levels depend on which of several nearly tied arrangements is lowest. In 33 of our first 94 watered films with several forms, those within 0.1 eV of each other differed by over 0.5 eV in the vacuum's step, and by up to 1.9 eV, or 30% of an ionisation energy. One-shot gaps are wider than self-consistent ones by 10% in TiO2, 32% in CeO2, and within 5% of them in our other compounds that had both."], "members": [{"member": "2 layers", "note": "Its polar shift is only rough, and can be off by up to 40% of the crystal's. It's taken from its middle cations' bonded anions alone, as the film is too thin or too rearranged for their whole cages.", "r²SCAN+rVV10": 5.25, "one-shot HSE06": 6.27, "HSE06": 6.2}, {"member": "4 layers", "r²SCAN+rVV10": 5.14, "one-shot HSE06": 6.36, "HSE06": 6.28}, {"member": "6 layers", "note": "The bare film that its change counts from is only metastable, 0.06 J/m² over one that has left the phase, in r²SCAN+rVV10.", "r²SCAN+rVV10": 5.09, "one-shot HSE06": 6.33, "HSE06": 6.25}, {"member": "8 layers", "r²SCAN+rVV10": 5.05, "one-shot HSE06": 6.3, "HSE06": 6.21}], "agreement": {"margin": 0.05, "all methods": {"on_each_member's_sign": {"agree": 4, "disagree": 0}, "on_each_pair's_order": {"agree": 1, "disagree": 2, "too_close_to_tell": 3}}, "one-shot HSE06 against r²SCAN+rVV10": {"on_each_member's_sign": {"agree": 4, "disagree": 0}, "on_each_pair's_order": {"agree": 1, "disagree": 2, "too_close_to_tell": 3}, "mean_difference": 1.18, "mean_absolute_difference_as_percent_of_the_mean_size": 23.0, "mean_absolute_difference_in_changes_between_members_as_percent_of_their_mean_size": 109.2}, "HSE06 against r²SCAN+rVV10": {"on_each_member's_sign": {"agree": 4, "disagree": 0}, "on_each_pair's_order": {"agree": 1, "disagree": 1, "too_close_to_tell": 4}, "mean_difference": 1.1, "mean_absolute_difference_as_percent_of_the_mean_size": 21.5, "mean_absolute_difference_in_changes_between_members_as_percent_of_their_mean_size": 100.0}}}, {"quantity": "the crystal's ionisation energy through the film's faces, as their mean, in eV", "methods_and_checks": ["Single points, in VASP unless another code is named, on r²SCAN+rVV10 structures that the learned potential PET-MAD searched, at 0 K with static nuclei. One-shot HSE06 is HSE06's energy and levels on r²SCAN+rVV10's orbitals, without self-consistency. The crystals' ionisation energies in HSE06, one-shot or self-consistent, against 9 from photoemission on oxides and GaN: 7% off on average (our mark is 10%), and 3 are too large in size; the changes between them are 71% off (mark 50%), and 24 of 27 go the right way. This missed our marks. A search with twice the effort, from another seed, found a lower form, by over 0.02 J/m², in 3 of 34 films with an ending or moved ions that keep their phase. The largest gain was 0.09 J/m², or 8% of their mean surface energy. The records give the forms so found, but a film with no such start may have missed as much. With hydrogen on the faces, the levels depend on which of several nearly tied arrangements is lowest. In 33 of our first 94 watered films with several forms, those within 0.1 eV of each other differed by over 0.5 eV in the vacuum's step, and by up to 1.9 eV, or 30% of an ionisation energy. One-shot gaps are wider than self-consistent ones by 10% in TiO2, 32% in CeO2, and within 5% of them in our other compounds that had both."], "members": [{"member": "2 layers", "note": "Its polar shift is only rough, and can be off by up to 40% of the crystal's. It's taken from its middle cations' bonded anions alone, as the film is too thin or too rearranged for their whole cages.", "r²SCAN+rVV10": 6.1, "one-shot HSE06": 6.85, "HSE06": 6.84}, {"member": "4 layers", "r²SCAN+rVV10": 6.24, "one-shot HSE06": 6.99, "HSE06": 6.97}, {"member": "6 layers", "note": "The bare film that its change counts from is only metastable, 0.06 J/m² over one that has left the phase, in r²SCAN+rVV10.", "r²SCAN+rVV10": 6.23, "one-shot HSE06": 6.99, "HSE06": 6.97}, {"member": "8 layers", "r²SCAN+rVV10": 6.25, "one-shot HSE06": 7.0, "HSE06": 6.98}], "agreement": {"margin": 0.05, "all methods": {"on_each_member's_sign": {"agree": 4, "disagree": 0}, "on_each_pair's_order": {"agree": 3, "disagree": 0, "too_close_to_tell": 3}}, "one-shot HSE06 against r²SCAN+rVV10": {"on_each_member's_sign": {"agree": 4, "disagree": 0}, "on_each_pair's_order": {"agree": 3, "disagree": 0, "too_close_to_tell": 3}, "mean_difference": 0.752, "mean_absolute_difference_as_percent_of_the_mean_size": 12.1, "mean_absolute_difference_in_changes_between_members_as_percent_of_their_mean_size": 6.5}, "HSE06 against r²SCAN+rVV10": {"on_each_member's_sign": {"agree": 4, "disagree": 0}, "on_each_pair's_order": {"agree": 3, "disagree": 0, "too_close_to_tell": 3}, "mean_difference": 0.735, "mean_absolute_difference_as_percent_of_the_mean_size": 11.8, "mean_absolute_difference_in_changes_between_members_as_percent_of_their_mean_size": 8.7}}}, {"quantity": "the mean surface stress, in N/m", "methods_and_checks": ["Single points, in VASP unless another code is named, on r²SCAN+rVV10 structures that the learned potential PET-MAD searched, at 0 K with static nuclei. One-shot HSE06 is HSE06's energy and levels on r²SCAN+rVV10's orbitals, without self-consistency. It hasn't been checked against measurements. A search with twice the effort, from another seed, found a lower form, by over 0.02 J/m², in 3 of 34 films with an ending or moved ions that keep their phase. The largest gain was 0.09 J/m², or 8% of their mean surface energy. The records give the forms so found, but a film with no such start may have missed as much."], "members": [{"member": "2 layers", "note": "Its polar shift is only rough, and can be off by up to 40% of the crystal's. It's taken from its middle cations' bonded anions alone, as the film is too thin or too rearranged for their whole cages.", "r²SCAN+rVV10": -0.22}, {"member": "4 layers", "r²SCAN+rVV10": -0.39}, {"member": "6 layers", "note": "The bare film that its change counts from is only metastable, 0.06 J/m² over one that has left the phase, in r²SCAN+rVV10.", "r²SCAN+rVV10": -0.42}, {"member": "8 layers", "r²SCAN+rVV10": -0.36}]}, {"quantity": "the polar shift in the film's middle, as a percentage of the crystal's", "methods_and_checks": ["Single points, in VASP unless another code is named, on r²SCAN+rVV10 structures that the learned potential PET-MAD searched, at 0 K with static nuclei. One-shot HSE06 is HSE06's energy and levels on r²SCAN+rVV10's orbitals, without self-consistency. It hasn't been checked against measurements. A search with twice the effort, from another seed, found a lower form, by over 0.02 J/m², in 3 of 34 films with an ending or moved ions that keep their phase. The largest gain was 0.09 J/m², or 8% of their mean surface energy. The records give the forms so found, but a film with no such start may have missed as much. With hydrogen on the faces, the levels depend on which of several nearly tied arrangements is lowest. In 33 of our first 94 watered films with several forms, those within 0.1 eV of each other differed by over 0.5 eV in the vacuum's step, and by up to 1.9 eV, or 30% of an ionisation energy."], "members": [{"member": "2 layers", "note": "Its polar shift is only rough, and can be off by up to 40% of the crystal's. It's taken from its middle cations' bonded anions alone, as the film is too thin or too rearranged for their whole cages."}, {"member": "4 layers", "r²SCAN+rVV10": 96.0}, {"member": "6 layers", "note": "The bare film that its change counts from is only metastable, 0.06 J/m² over one that has left the phase, in r²SCAN+rVV10.", "r²SCAN+rVV10": 98.0}, {"member": "8 layers"}]}, {"quantity": "the energy of the change from the bare film, against free H2O at 0 K, in eV for each (H2O taken up)", "methods_and_checks": ["Single points, in VASP unless another code is named, on r²SCAN+rVV10 structures that the learned potential PET-MAD searched, at 0 K with static nuclei. One-shot HSE06 is HSE06's energy and levels on r²SCAN+rVV10's orbitals, without self-consistency. r²SCAN+rVV10's adsorption energies of water, with no vibrations, against 10 heats measured on oxides' powders: 39% off on average (our mark is 25%), and 10 are too large in size; the changes between them are 59% off (mark 50%), and 26 of 33 go the right way. This missed our marks. r²SCAN+rVV10's adsorption energies of water and ammonia, with no vibrations, against 6 from thermal desorption off single faces of TiO2 and MgO: 24% off on average (our mark is 25%), and 5 are too large in size; the changes between them are 40% off (mark 50%), and 6 of 6 go the right way. This met our marks. r²SCAN+rVV10's surface energies with water, against 7 measured on powders: 62% off on average (our mark is 25%), and 0 are too large in size; the changes between them are 92% off (mark 50%), and 13 of 17 go the right way. This missed our marks. A search with twice the effort, from another seed, found a lower form, by over 0.02 J/m², in 3 of 34 films with an ending or moved ions that keep their phase. The largest gain was 0.09 J/m², or 8% of their mean surface energy. The records give the forms so found, but a film with no such start may have missed as much."], "members": [{"member": "4 layers", "r²SCAN+rVV10": -1.572, "r²SCAN": -1.387, "PBEsol": -1.397, "LDA": -1.862, "one-shot HSE06": -1.153, "HSE06": -1.152}, {"member": "6 layers", "note": "The bare film that its change counts from is only metastable, 0.06 J/m² over one that has left the phase, in r²SCAN+rVV10.", "r²SCAN+rVV10": -1.606, "r²SCAN": -1.421, "PBEsol": -1.426, "LDA": -1.888, "one-shot HSE06": -1.187, "HSE06": -1.187}, {"member": "8 layers", "r²SCAN+rVV10": -1.611, "r²SCAN": -1.427, "PBEsol": -1.429, "LDA": -1.888, "one-shot HSE06": -1.194, "HSE06": -1.194}], "agreement": {"margin": 0.03, "all methods": {"on_each_member's_sign": {"agree": 3, "disagree": 0}, "on_each_pair's_order": {"agree": 0, "disagree": 0, "too_close_to_tell": 3}}, "r²SCAN against r²SCAN+rVV10": {"on_each_member's_sign": {"agree": 3, "disagree": 0}, "on_each_pair's_order": {"agree": 2, "disagree": 0, "too_close_to_tell": 1}, "mean_difference": 0.185, "mean_absolute_difference_as_percent_of_the_mean_size": 11.6, "mean_absolute_difference_in_changes_between_members_as_percent_of_their_mean_size": null}, "PBEsol against r²SCAN+rVV10": {"on_each_member's_sign": {"agree": 3, "disagree": 0}, "on_each_pair's_order": {"agree": 1, "disagree": 0, "too_close_to_tell": 2}, "mean_difference": 0.179, "mean_absolute_difference_as_percent_of_the_mean_size": 11.2, "mean_absolute_difference_in_changes_between_members_as_percent_of_their_mean_size": null}, "LDA against r²SCAN+rVV10": {"on_each_member's_sign": {"agree": 3, "disagree": 0}, "on_each_pair's_order": {"agree": 0, "disagree": 0, "too_close_to_tell": 3}, "mean_difference": -0.283, "mean_absolute_difference_as_percent_of_the_mean_size": 17.7, "mean_absolute_difference_in_changes_between_members_as_percent_of_their_mean_size": null}, "one-shot HSE06 against r²SCAN+rVV10": {"on_each_member's_sign": {"agree": 3, "disagree": 0}, "on_each_pair's_order": {"agree": 2, "disagree": 0, "too_close_to_tell": 1}, "mean_difference": 0.418, "mean_absolute_difference_as_percent_of_the_mean_size": 26.2, "mean_absolute_difference_in_changes_between_members_as_percent_of_their_mean_size": null}, "HSE06 against r²SCAN+rVV10": {"on_each_member's_sign": {"agree": 3, "disagree": 0}, "on_each_pair's_order": {"agree": 2, "disagree": 0, "too_close_to_tell": 1}, "mean_difference": 0.419, "mean_absolute_difference_as_percent_of_the_mean_size": 26.2, "mean_absolute_difference_in_changes_between_members_as_percent_of_their_mean_size": null}}}]}